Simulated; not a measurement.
{"series": "Wet etching by peracetic acid, as an oxidant, with 3 further water molecules: A bond on an edge of a ten-atom cage cut from silicon and capped with H, as on a (100) face", "what_changes": "the centre's groups", "about": "These values are gathered from the members' own records, and the series may have further members that aren't given here. A pair of members is compared in the methods that have both. The methods disagree on it if two put it in opposite orders, each by more than any stated margin, and it's otherwise too close to tell if one is within that margin. Signs are counted likewise. A percentage is null where the mean size is within the margin. Agreement between methods doesn't show that they're right.", "quantities": [{"quantity": "the free-energy barrier at 25 °C, in kJ/mol, as the largest rise from the separate reactants, their complex or an intermediate", "methods_and_checks": ["Each cluster is a free molecule, whose name gives the bond that breaks after a dash, or as atoms 1 and 2 of its SMILES, and one step's rate isn't a film's etch rate. The functionals' values are def2-TZVPD single points by PySCF 2.15.1, in SMD water unless another continuum is named, on B3LYP-D4's structures, which a learned potential proposed, and with B3LYP-D4's vibrations. Any CCSD(T) is Psi4 1.11's DLPNO, with MP2's correction to the basis limit and ωB97M-V's solvation. The separate reactants are the cluster alone, and the etchant with its waters, each at 1 mol/L but for water, which is pure. Every method's barrier is along the path whose top is the lowest found by ωB97M-V, though it may start from a minimum beside that path, and every method's highest free energy is on that same path, which needn't be the lowest by the other methods. These calculations missed their check against measurements. ωB97M-V's barriers are 13 kJ/mol (17%) off on average for molecules in water, and order 49 of 53 clearly different pairs rightly, but its differences are about as far off as the measured ones are large. Against films' etch rates it's 27 kJ/mol (30%) off for Si, Ge and their compounds, and 44 (54%) too low for metals' oxides. It orders only 24 of 35 clear pairs of films rightly, and wrongly makes nitride faster than silica in dilute HF, and Ge slower than Si in H₂O₂.", "In our oxidations by peroxides, ωB97M-V is on average 14 kJ/mol (about 12% of the barrier) above CCSD(T) at 100 highest saddles whose O–O is over 1.7 Å, by up to 49, but on average level with it at 292 shorter ones. So a barrier with a long O–O is probably too high, and its choice between two mechanisms with unlike O–O lengths is unreliable.", "The products' complex is the lowest oxidised form that was found, which may lie further steps beyond the last saddle."], "members": [{"member": "SiH₂–Si on an edge of a ten-atom cage cut from silicon and capped with H, as on a (100) face", "note": "Oxidation in one step.", "ωB97M-V": 120.6, "PBE0-D3(BJ)": 105.6, "r²SCAN-D4": 76.6, "LC-ωPBE-D3(BJ)": 142.0, "ωB97M-V in C-PCM": 138.9}, {"member": "SiH(OH)–Si on an edge of a ten-atom cage cut from silicon and capped with H, as on a (100) face", "note": "Oxidation in several steps. Its record lists a doubt.", "ωB97M-V": 78.5, "PBE0-D3(BJ)": 73.7, "r²SCAN-D4": 59.8, "LC-ωPBE-D3(BJ)": 99.5, "ωB97M-V in C-PCM": 89.1}, {"member": "SiHF–Si on an edge of a ten-atom cage cut from silicon and capped with H, as on a (100) face", "note": "Oxidation in several steps. Its record lists a doubt.", "ωB97M-V": 66.3, "PBE0-D3(BJ)": 60.5, "r²SCAN-D4": 28.4, "LC-ωPBE-D3(BJ)": 86.8, "ωB97M-V in C-PCM": 86.8}, {"member": "Si(OH)F–Si on an edge of a ten-atom cage cut from silicon and capped with H, as on a (100) face", "note": "Oxidation in several steps.", "ωB97M-V": 67.7, "PBE0-D3(BJ)": 62.0, "r²SCAN-D4": 38.2, "LC-ωPBE-D3(BJ)": 84.6, "ωB97M-V in C-PCM": 88.3}, {"member": "SiF₂–Si on an edge of a ten-atom cage cut from silicon and capped with H, as on a (100) face", "note": "Oxidation in several steps.", "ωB97M-V": 50.5, "PBE0-D3(BJ)": 45.8, "r²SCAN-D4": 30.1, "LC-ωPBE-D3(BJ)": 68.0, "ωB97M-V in C-PCM": 71.5}], "agreement": {"margin": 4.0, "all methods": {"on_each_member's_sign": {"agree": 5, "disagree": 0}, "on_each_pair's_order": {"agree": 6, "disagree": 0, "too_close_to_tell": 4}}, "PBE0-D3(BJ) against ωB97M-V": {"on_each_member's_sign": {"agree": 5, "disagree": 0}, "on_each_pair's_order": {"agree": 9, "disagree": 0, "too_close_to_tell": 1}, "mean_difference": -7.2, "mean_absolute_difference_as_percent_of_the_mean_size": 9.4, "mean_absolute_difference_in_changes_between_members_as_percent_of_their_mean_size": 14.2}, "r²SCAN-D4 against ωB97M-V": {"on_each_member's_sign": {"agree": 5, "disagree": 0}, "on_each_pair's_order": {"agree": 8, "disagree": 0, "too_close_to_tell": 2}, "mean_difference": -30.1, "mean_absolute_difference_as_percent_of_the_mean_size": 39.2, "mean_absolute_difference_in_changes_between_members_as_percent_of_their_mean_size": 44.7}, "LC-ωPBE-D3(BJ) against ωB97M-V": {"on_each_member's_sign": {"agree": 5, "disagree": 0}, "on_each_pair's_order": {"agree": 9, "disagree": 0, "too_close_to_tell": 1}, "mean_difference": 19.5, "mean_absolute_difference_as_percent_of_the_mean_size": 25.4, "mean_absolute_difference_in_changes_between_members_as_percent_of_their_mean_size": 8.2}, "ωB97M-V in C-PCM against ωB97M-V": {"on_each_member's_sign": {"agree": 5, "disagree": 0}, "on_each_pair's_order": {"agree": 7, "disagree": 0, "too_close_to_tell": 3}, "mean_difference": 18.2, "mean_absolute_difference_as_percent_of_the_mean_size": 23.7, "mean_absolute_difference_in_changes_between_members_as_percent_of_their_mean_size": 15.2}}}, {"quantity": "the path's highest free energy above the separate reactants at 25 °C, in kJ/mol", "methods_and_checks": ["Each cluster is a free molecule, whose name gives the bond that breaks after a dash, or as atoms 1 and 2 of its SMILES, and one step's rate isn't a film's etch rate. The functionals' values are def2-TZVPD single points by PySCF 2.15.1, in SMD water unless another continuum is named, on B3LYP-D4's structures, which a learned potential proposed, and with B3LYP-D4's vibrations. Any CCSD(T) is Psi4 1.11's DLPNO, with MP2's correction to the basis limit and ωB97M-V's solvation. The separate reactants are the cluster alone, and the etchant with its waters, each at 1 mol/L but for water, which is pure. Every method's barrier is along the path whose top is the lowest found by ωB97M-V, though it may start from a minimum beside that path, and every method's highest free energy is on that same path, which needn't be the lowest by the other methods. These calculations missed their check against measurements. ωB97M-V's barriers are 13 kJ/mol (17%) off on average for molecules in water, and order 49 of 53 clearly different pairs rightly, but its differences are about as far off as the measured ones are large. Against films' etch rates it's 27 kJ/mol (30%) off for Si, Ge and their compounds, and 44 (54%) too low for metals' oxides. It orders only 24 of 35 clear pairs of films rightly, and wrongly makes nitride faster than silica in dilute HF, and Ge slower than Si in H₂O₂.", "In our oxidations by peroxides, ωB97M-V is on average 14 kJ/mol (about 12% of the barrier) above CCSD(T) at 100 highest saddles whose O–O is over 1.7 Å, by up to 49, but on average level with it at 292 shorter ones. So a barrier with a long O–O is probably too high, and its choice between two mechanisms with unlike O–O lengths is unreliable.", "The products' complex is the lowest oxidised form that was found, which may lie further steps beyond the last saddle."], "members": [{"member": "SiH₂–Si on an edge of a ten-atom cage cut from silicon and capped with H, as on a (100) face", "ωB97M-V": 120.6, "PBE0-D3(BJ)": 105.6, "r²SCAN-D4": 76.6, "LC-ωPBE-D3(BJ)": 142.0, "ωB97M-V in C-PCM": 138.9}, {"member": "SiH(OH)–Si on an edge of a ten-atom cage cut from silicon and capped with H, as on a (100) face", "ωB97M-V": 78.5, "PBE0-D3(BJ)": 73.7, "r²SCAN-D4": 59.8, "LC-ωPBE-D3(BJ)": 99.5, "ωB97M-V in C-PCM": 89.1}, {"member": "SiHF–Si on an edge of a ten-atom cage cut from silicon and capped with H, as on a (100) face", "ωB97M-V": 66.3, "PBE0-D3(BJ)": 60.5, "r²SCAN-D4": 28.4, "LC-ωPBE-D3(BJ)": 86.8, "ωB97M-V in C-PCM": 86.8}, {"member": "Si(OH)F–Si on an edge of a ten-atom cage cut from silicon and capped with H, as on a (100) face", "ωB97M-V": 67.7, "PBE0-D3(BJ)": 62.0, "r²SCAN-D4": 38.2, "LC-ωPBE-D3(BJ)": 84.6, "ωB97M-V in C-PCM": 88.3}, {"member": "SiF₂–Si on an edge of a ten-atom cage cut from silicon and capped with H, as on a (100) face", "ωB97M-V": 50.5, "PBE0-D3(BJ)": 45.8, "r²SCAN-D4": 30.1, "LC-ωPBE-D3(BJ)": 68.0, "ωB97M-V in C-PCM": 71.5}], "agreement": {"margin": 4.0, "all methods": {"on_each_member's_sign": {"agree": 5, "disagree": 0}, "on_each_pair's_order": {"agree": 6, "disagree": 0, "too_close_to_tell": 4}}, "PBE0-D3(BJ) against ωB97M-V": {"on_each_member's_sign": {"agree": 5, "disagree": 0}, "on_each_pair's_order": {"agree": 9, "disagree": 0, "too_close_to_tell": 1}, "mean_difference": -7.2, "mean_absolute_difference_as_percent_of_the_mean_size": 9.4, "mean_absolute_difference_in_changes_between_members_as_percent_of_their_mean_size": 14.2}, "r²SCAN-D4 against ωB97M-V": {"on_each_member's_sign": {"agree": 5, "disagree": 0}, "on_each_pair's_order": {"agree": 8, "disagree": 0, "too_close_to_tell": 2}, "mean_difference": -30.1, "mean_absolute_difference_as_percent_of_the_mean_size": 39.2, "mean_absolute_difference_in_changes_between_members_as_percent_of_their_mean_size": 44.7}, "LC-ωPBE-D3(BJ) against ωB97M-V": {"on_each_member's_sign": {"agree": 5, "disagree": 0}, "on_each_pair's_order": {"agree": 9, "disagree": 0, "too_close_to_tell": 1}, "mean_difference": 19.5, "mean_absolute_difference_as_percent_of_the_mean_size": 25.4, "mean_absolute_difference_in_changes_between_members_as_percent_of_their_mean_size": 8.2}, "ωB97M-V in C-PCM against ωB97M-V": {"on_each_member's_sign": {"agree": 5, "disagree": 0}, "on_each_pair's_order": {"agree": 7, "disagree": 0, "too_close_to_tell": 3}, "mean_difference": 18.2, "mean_absolute_difference_as_percent_of_the_mean_size": 23.7, "mean_absolute_difference_in_changes_between_members_as_percent_of_their_mean_size": 15.2}}}, {"quantity": "the free energy of the whole reaction with the neutral reagent, between separate molecules with no explicit water at 25 °C, in kJ/mol", "methods_and_checks": ["Each cluster is a free molecule, whose name gives the bond that breaks after a dash, or as atoms 1 and 2 of its SMILES, and one step's rate isn't a film's etch rate. The functionals' values are def2-TZVPD single points by PySCF 2.15.1, in SMD water unless another continuum is named, on B3LYP-D4's structures, which a learned potential proposed, and with B3LYP-D4's vibrations. Any CCSD(T) is Psi4 1.11's DLPNO, with MP2's correction to the basis limit and ωB97M-V's solvation. The separate reactants are the cluster alone, and the etchant with its waters, each at 1 mol/L but for water, which is pure.", "Against eight measured equilibria, ωB97M-V's net reactions are 28 kJ/mol (109%) too favourable for the four in which HF replaces a borate's OH, and 6 (47%) off on average for the rest."], "members": [{"member": "SiH₂–Si on an edge of a ten-atom cage cut from silicon and capped with H, as on a (100) face", "ωB97M-V": -466.8, "PBE0-D3(BJ)": -439.4, "r²SCAN-D4": -446.8, "LC-ωPBE-D3(BJ)": -456.5, "CCSD(T)": -468.9, "ωB97M-V in C-PCM": -466.9}, {"member": "SiH(OH)–Si on an edge of a ten-atom cage cut from silicon and capped with H, as on a (100) face", "ωB97M-V": -502.6, "PBE0-D3(BJ)": -473.2, "r²SCAN-D4": -481.6, "LC-ωPBE-D3(BJ)": -491.8, "CCSD(T)": -504.8, "ωB97M-V in C-PCM": -502.8}, {"member": "SiHF–Si on an edge of a ten-atom cage cut from silicon and capped with H, as on a (100) face", "ωB97M-V": -503.6, "PBE0-D3(BJ)": -475.2, "r²SCAN-D4": -483.5, "LC-ωPBE-D3(BJ)": -493.2, "CCSD(T)": -506.6, "ωB97M-V in C-PCM": -503.8}, {"member": "Si(OH)F–Si on an edge of a ten-atom cage cut from silicon and capped with H, as on a (100) face", "ωB97M-V": -520.3, "PBE0-D3(BJ)": -492.8, "r²SCAN-D4": -502.1, "LC-ωPBE-D3(BJ)": -510.2, "CCSD(T)": -524.7, "ωB97M-V in C-PCM": -520.4}, {"member": "SiF₂–Si on an edge of a ten-atom cage cut from silicon and capped with H, as on a (100) face", "ωB97M-V": -522.3, "PBE0-D3(BJ)": -494.5, "r²SCAN-D4": -503.0, "LC-ωPBE-D3(BJ)": -512.7, "CCSD(T)": -526.9, "ωB97M-V in C-PCM": -522.6}], "agreement": {"margin": 4.0, "all methods": {"on_each_member's_sign": {"agree": 5, "disagree": 0}, "on_each_pair's_order": {"agree": 8, "disagree": 0, "too_close_to_tell": 2}}, "PBE0-D3(BJ) against ωB97M-V": {"on_each_member's_sign": {"agree": 5, "disagree": 0}, "on_each_pair's_order": {"agree": 8, "disagree": 0, "too_close_to_tell": 2}, "mean_difference": 28.1, "mean_absolute_difference_as_percent_of_the_mean_size": 5.6, "mean_absolute_difference_in_changes_between_members_as_percent_of_their_mean_size": 3.8}, "r²SCAN-D4 against ωB97M-V": {"on_each_member's_sign": {"agree": 5, "disagree": 0}, "on_each_pair's_order": {"agree": 8, "disagree": 0, "too_close_to_tell": 2}, "mean_difference": 19.7, "mean_absolute_difference_as_percent_of_the_mean_size": 3.9, "mean_absolute_difference_in_changes_between_members_as_percent_of_their_mean_size": 5.0}, "LC-ωPBE-D3(BJ) against ωB97M-V": {"on_each_member's_sign": {"agree": 5, "disagree": 0}, "on_each_pair's_order": {"agree": 8, "disagree": 0, "too_close_to_tell": 2}, "mean_difference": 10.2, "mean_absolute_difference_as_percent_of_the_mean_size": 2.0, "mean_absolute_difference_in_changes_between_members_as_percent_of_their_mean_size": 2.1}, "CCSD(T) against ωB97M-V": {"on_each_member's_sign": {"agree": 5, "disagree": 0}, "on_each_pair's_order": {"agree": 8, "disagree": 0, "too_close_to_tell": 2}, "mean_difference": -3.26, "mean_absolute_difference_as_percent_of_the_mean_size": 0.6, "mean_absolute_difference_in_changes_between_members_as_percent_of_their_mean_size": 5.6}, "ωB97M-V in C-PCM against ωB97M-V": {"on_each_member's_sign": {"agree": 5, "disagree": 0}, "on_each_pair's_order": {"agree": 8, "disagree": 0, "too_close_to_tell": 2}, "mean_difference": -0.18, "mean_absolute_difference_as_percent_of_the_mean_size": 0.0, "mean_absolute_difference_in_changes_between_members_as_percent_of_their_mean_size": 0.4}}}]}